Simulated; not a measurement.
{"formula": "Hf4Ru5Al", "space_group": "P4/mmm", "property": "orbital make-up of the electronic states", "method": {"name": "r²SCAN, with Löwdin's projections of the states", "program": "our DFT code", "known_error": "In our tests on 61 crystals, our DFT code and VASP agreed within 0.05 eV on a centre and 1 point on a share nine times in ten, but another choice of orbitals often changes a share by 10 to 60% of itself, and typically moves a centre by 0.1 eV, or by 0.3 for an early metal's d and 0.7 for a metal's p."}, "notes": ["Our DFT code projects the states on free atoms' orbitals, made orthogonal by Löwdin's method, and our own script averages over energy, so counts and shares are approximate.", "A shell's centre is the mean energy of the middle 80% of its filled states, over all its element's atoms, and its marks are the means around their 10% and 90% points. Its count includes its share of the bonds, so a formally empty shell has one too.", "Energies are from the Fermi level, and states are counted down to −12 eV, or −17 for Hf 5d and Al 3p. A shell may have gaps between its marks, so its centre is a mean and needn't be a level. Weight in a distant band can pull a mark far out, and the centre too.", "Densities of states are of both spins, and are converged to about 5%, except beside narrow peaks and in dips. Those at the Fermi level are averaged over about 0.1 eV, so beside a steep edge they take in its tail.", "The rest of the states lies in shells that aren't named, such as most elements' outer s, or in no orbital, as between the atoms. Most metals' empty p shells aren't projected on, so their neighbours' counts and shares take in part of that weight.", "These states are calculated without spin–orbit coupling, which would split Hf 5d."], "values": {"filled_shells": {"Hf 5d": {"electrons_per_atom": 2.8, "centre_eV": -2.84, "lower_mark_eV": -4.6, "upper_mark_eV": -1.0}, "Ru 4d": {"electrons_per_atom": 7.4, "centre_eV": -2.51, "lower_mark_eV": -4.3, "upper_mark_eV": -1.0}, "Al 3p": {"electrons_per_atom": 2.1, "centre_eV": -3.46, "lower_mark_eV": -6.3, "upper_mark_eV": -1.0}}, "states_at_the_fermi_level_per_eV_per_atom": 0.19, "mean_states_per_eV_per_atom_in_ranges_from_the_fermi_level": {"−1.5 to 0 eV": 0.75, "−0.3 to 0 eV": 0.22, "0 to 0.3 eV": 0.19, "0 to 1.5 eV": 0.44}, "shares_at_the_fermi_level_percent": {"Ru 4d": 40, "Hf 5d": 25, "Al 3p": 8, "the rest": 26}, "states_at_the_fermi_level_per_eV_per_atom_of_its_element": {"Hf 5d": 0.12, "Ru 4d": 0.15, "Al 3p": 0.16}}, "structure": {"cell": {"a": 3.201, "c": 15.795}, "sites": [["Hf", "2g", 0, 0, 0.1036], ["Hf", "2g", 0, 0, 0.3106], ["Ru", "1c", 0.5, 0.5, 0], ["Ru", "2h", 0.5, 0.5, 0.2039], ["Ru", "2h", 0.5, 0.5, 0.4083], ["Al", "1b", 0, 0, 0.5]], "relaxed_in": "r²SCAN", "starting_structure": "a calculated one from the Open Quantum Materials Database"}, "ground_state": {"method": "r²SCAN", "program": "our DFT code", "energy_above_hull_meV_per_atom": 10, "magnetic_order": "none"}, "notes_on_the_results": {"notes": ["Within 1.5 eV of the Fermi level the density of states, per eV and atom and averaged over about 0.1 eV, is highest (1.28) at −1.05 eV. Within 1.5 eV of the Fermi level it is lowest (0.15) at +0.50 eV."]}, "run_times": {"this_property": ["Our DFT code, r²SCAN single point with density of states (10 atoms, 363 k-points, 2,000-point k-mesh for the density of states): 25 s on 16 vCPUs (AMD EPYC)."]}}